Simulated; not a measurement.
{"formula": "Pd6In2Sb", "space_group": "P-62m", "property": "Bader charges", "method": {"name": "r²SCAN, with Bader's analysis of the density", "program": "our DFT code", "known_error": "In our tests on over 100 crystals, our DFT code's and VASP's mean charges of an element differed by 0.01 e in the median, and by about 0.3 e at most, in perchlorates, where our DFT code's match a calculation with all the electrons."}, "notes": ["A Bader charge is not an oxidation state: in a salt it's usually smaller, and in an alloy it also counts how the atoms share the space.", "Our own script averages the atoms' charges, and gives any maximum of the density on a bond between two like atoms of a non-metal or metalloid to those atoms.", "Electrons between the atoms, as in an electride, count as an atom's unless the density has a maximum there.", "The values leave out spin–orbit coupling."], "structure": {"cell": {"a": 7.399, "c": 3.237}, "sites": [["Pd", "3f", 0.2842, 0, 0], ["Pd", "3g", 0.6227, 0, 0.5], ["In", "2c", "1/3", "2/3", 0], ["Sb", "1b", 0, 0, 0.5]], "relaxed_in": "r²SCAN", "starting_structure": "a calculated one from the Alexandria database"}, "values": {"mean_charges_e": {"Pd": -0.33, "In": 0.68, "Sb": 0.59}, "mean_basin_volumes_Å3": {"Pd": 17.6, "In": 15.7, "Sb": 16.5}}, "ground_state": {"method": "r²SCAN", "program": "our DFT code", "energy_above_hull_meV_per_atom": 42, "magnetic_order": "none"}, "run_times": {"this_property": ["Our DFT code, r²SCAN single point with Bader charges (9 atoms, 735 k-points): 37 s on 4 vCPUs (AMD EPYC)."]}}